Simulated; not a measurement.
{"title": "Infrared bands before and after a step. H* + H* → H₂(g), at neighbouring atoms of two dimers in one row (Ge–H and Ge–H) on Si(001)-2×1", "sort": "recombinative desorption", "process": "epitaxy on Si from the vapour, or its doping, pretreatment or contamination", "equation": "H* + H* → H₂(g)", "surface": "Si(001)-2×1: rows of dimers, eight to a cell. It is clean but for the reacting site. The site is neighbouring atoms of two dimers in one row (Ge and Ge), which each bear H. In the equation, * marks a group on the surface.", "series": [{"series": "recombinative desorption, as the site's atoms change (reaction: H* + H* → H₂(g); crystal: Si; face: (001)-2×1; cover of the other sites: none; site: neighbouring atoms of two dimers in one row)", "what_changes": "the site's atoms", "here": "at neighbouring atoms of two dimers in one row (Ge–H and Ge–H)"}, {"series": "recombinative desorption, as the site changes (reaction: H* + H* → H₂(g); crystal: Si; face: (001)-2×1; cover of the other sites: none; site's atoms: Ge and Ge)", "what_changes": "the site", "here": "at neighbouring atoms of two dimers in one row (Ge–H and Ge–H)"}, {"series": "recombinative desorption, as the reaction changes (crystal: Si; face: (001)-2×1; cover of the other sites: none; site: neighbouring atoms of two dimers in one row; site's atoms: Ge and Ge)", "what_changes": "the reaction", "here": "H* + H* → H₂(g), at neighbouring atoms of two dimers in one row (Ge–H and Ge–H)"}, {"series": "recombinative desorption, as the crystal changes (reaction: H* + H* → H₂(g); face: (001)-2×1; cover of the other sites: none; strain: that of growth on Si; at neighbouring atoms of two dimers in one row (Ge–H and Ge–H))", "what_changes": "the crystal", "here": "Si"}, {"series": "recombinative desorption, as the cover of the other sites changes (reaction: H* + H* → H₂(g); crystal: Si; face: (001)-2×1; at neighbouring atoms of two dimers in one row (Ge–H and Ge–H))", "what_changes": "the cover of the other sites", "here": "none"}], "method": {"structures": "The slab has 7 atomic layers, and was built at the bulk's r²SCAN+rVV10 lattice constants. Its lowest two layers are held, as is the underside's ending of H. The top's reconstruction and cover were chosen, and weren't tested against others. A learned potential (or in a few steps a rule) proposed the step's product, and r²SCAN+rVV10 in our DFT code relaxed it and the surface before the step. Lower forms may exist. The periodic cell is 15.37 by 15.37 Å at 90°, with about 10 Å of vacuum along z. For this record each method relaxed all but the 64 held atoms again, in that same cell, by our quasi-Newton optimiser on VASP's forces, to 0.015 eV/Å unless a doubt says otherwise.", "dft": "Plane-wave PAW DFT in VASP 6.6.1, with a cutoff of 520 eV, the single k-point (0.25, 0.25), Gaussian smearing of 0.02 eV, a dipole correction, and no spin unless a note says so. A value is r²SCAN+rVV10's unless it names another method.", "vibrations": "Each method's force constants are from central differences of its forces, at ±0.03 Å, or ±0.015 Å for an H on C, N, O, F or another H. Only the atoms whose positions are listed move: the added and the reacting groups, some other groups whose bond to H the step stretches, shortens or turns, and some of the atoms that hold them. The others are held in place, and atoms that a translation of the slab relates share their constants.", "bands": "A band gathers nearby modes with one assignment, and gives their summed intensity and their mean wavenumber, weighted by the intensities of r²SCAN+rVV10's modes. Another method's modes, and those with every moving H replaced by D, are matched by overlap, and left out where that is poor. Modes under 300 cm⁻¹ aren't given, nor the slab's own, nor most that are dark because like groups move out of phase. A band's coupling is the kinetic energy that the held neighbours would have as free masses, as a share of its own. It's stated from 4%, where the band is less sure, and the band is left out from 8%, or from 30% for a ligand's own motion. Some that are given still lie among the slab's own phonons, and would mix with them.", "assignments": "Our code makes the assignments, by each bond's share of the potential energy and the bends' kinetic energies. Shares are rough for bends, and for bonds in a ring or a bridge, so a name with a share under half is unsure too. “On” lists a group's bonded neighbours, and a dash says nothing of a bond's order. A force constant is the Cartesian one between the bond's two atoms, along the bond, and not a valence one.", "intensities": "An intensity is the usual double-harmonic one, per mole of cells, for only the named directions of the field. The normal one is from the slope of the whole cell's dipole, so it includes the slab's screening, and is that for a field in the vacuum. That slope is found from the forces in fields of ±0.1 V/Å. The in-plane one sums both directions, from PBEsol's Born charges by perturbation theory, with no dipole correction. These are rough on so few k-points, and what their sum misses zero by is taken off the slab's own heavy atoms. ", "anharmonicity": "“With anharmonicity” is an estimate for stretches of H, which takes each bond as a Morse oscillator whose exponent is from DFT's forces at ±0.06 Å, with one exponent for all of a carbon's H. It's rough for hydrogen-bonded groups."}, "known_errors": ["Against 31 measured bands of groups on semiconductors, r²SCAN+rVV10's wavenumbers (with anharmonicity for stretches of H, and otherwise harmonic) are a median 0.6% off, or 12 cm⁻¹, with 12 too high. 30 are within 6%, and the worst is 7% off. Of 23 differences of 20 cm⁻¹ or more between like bands, 23 have the right sign, and their median error is 30%. That passed our marks, which were a median of 2.5%, nine in ten within 6%, four signs in five, and differences to 50%.", "Intensities weren't checked on surfaces. In 21 measured bands of 8 small gases, r²SCAN+rVV10's are a median 18% off, and lie between 0.7 and 1.6 times the measured ones, which are themselves unsure by 10 to 20%.", "On 10 structures, letting one more shell of atoms move moved the bands above 1200 cm⁻¹ by a median of under 0.1% (at most 0.9%), and moved or split the lower ones by a median 0.7% (at most 7.4%). The former's intensities of over 10 km/mol changed by a median of under 1% (at most 87%).", "On 10 structures, a cutoff of 800 eV with finer grids (or on a metal a finer k-mesh and semicore shells) moved the bands above 1200 cm⁻¹ by a median 0.4% (at most 0.9%), and moved or split the lower ones by a median 0.2% (at most 2.1%). The former's intensities of over 10 km/mol changed by a median 3% (at most 25%).", "Wavenumbers are unscaled, and are for this one structure at rest, with its periodic images moving in phase. Overtones, Fermi resonances, line widths, temperature, other conformers and sites, and coupling to groups that are held are all left out."], "before_the_step": {"moving_atoms": "Ge₂H₂", "modes_given": "6 of 12", "bands": [{"assignment": "Ge–H stretch of GeH on three Si", "at": "Ge11 Ge15", "modes": 2, "harmonic_per_cm": {"r²SCAN+rVV10": 2069, "rev-vdW-DF2": 1976, "PBEsol": 2005}, "range_per_cm": [2059, 2088], "by_field_per_cm": {"normal": 2075, "in_plane": 2066}, "with_anharmonicity_per_cm": 1989, "harmonic_with_D_per_cm": 1473, "normal_intensity_km_per_mol": {"r²SCAN+rVV10": 42, "rev-vdW-DF2": 43, "PBEsol": 35}, "in_plane_intensity_km_per_mol": {"PBEsol": 67}, "bond_Å": {"r²SCAN+rVV10": 1.538, "rev-vdW-DF2": 1.553, "PBEsol": 1.547}, "force_constant_eV_per_Å2": 15.2}, {"assignment": "bend of GeH on three Si", "at": "Ge11 Ge15", "modes": 4, "harmonic_per_cm": {"r²SCAN+rVV10": 567, "rev-vdW-DF2": 538, "PBEsol": 538}, "range_per_cm": [544, 579], "harmonic_with_D_per_cm": 404, "normal_intensity_km_per_mol": {"r²SCAN+rVV10": 0.0, "rev-vdW-DF2": 0.0, "PBEsol": 0.0}, "in_plane_intensity_km_per_mol": {"PBEsol": 1200}}], "agreement": "rev-vdW-DF2's wavenumbers lie a mean 4.8% below r²SCAN+rVV10's. PBEsol's wavenumbers lie a mean 4.1% below r²SCAN+rVV10's.", "positions_Å": "Ge11 8.37 7.69 13.73; Ge15 8.44 11.56 13.80; H145 8.02 7.62 15.22; H146 7.78 11.54 15.19"}, "difference_spectrum": {"about": "r²SCAN+rVV10's harmonic spectrum of the moving groups alone, after the step less before, for a field along the normal, with Gaussian lines 20 cm⁻¹ wide at half height. These are its largest peaks above 950 cm⁻¹ that come from the bands given, each as the km/mol of one line of the same height. A band that only shifts makes a loss beside a gain, though one of the two can be too low or too weak to be listed. Gases aren't included. Nor are any groups that were held, whose intensities can change by as much or more, as an adsorbate screens or turns them.", "peaks": [{"per_cm": 2088, "loss": 23, "mostly": "Ge–H stretch of GeH on three Si"}, {"per_cm": 2059, "loss": 19, "mostly": "Ge–H stretch of GeH on three Si"}]}, "notes": ["No bands were calculated after the step, where the reacting site has only bare atoms."], "run_times": ["r²SCAN+rVV10 relaxation in VASP, after a rough warm-up in PBEsol (146 atoms): 1,392 s on 32 vCPUs (AMD EPYC).", "r²SCAN+rVV10 force constants and dipole derivatives by finite differences in VASP, after a rough warm-up in PBEsol (146 atoms): 14,178 s on 32 vCPUs (AMD EPYC).", "r²SCAN+rVV10 forces in two fields along the normal in VASP, after a rough warm-up in PBEsol (146 atoms): 861 s on 32 vCPUs (AMD EPYC).", "rev-vdW-DF2 relaxation in VASP, after a rough warm-up in PBEsol (146 atoms): 938 s on 16 vCPUs (Intel Xeon).", "rev-vdW-DF2 force constants and dipole derivatives by finite differences in VASP, after a rough warm-up in PBEsol (146 atoms): 11,106 s on 16 vCPUs (Intel Xeon).", "rev-vdW-DF2 forces in two fields along the normal in VASP, after a rough warm-up in PBEsol (146 atoms): 1,027 s on 16 vCPUs (Intel Xeon).", "PBEsol relaxation in VASP, after a rough warm-up in PBEsol (146 atoms): 700 s on 16 vCPUs (Intel Xeon).", "PBEsol force constants and dipole derivatives by finite differences in VASP, after a rough warm-up in PBEsol (146 atoms): 5,643 s on 16 vCPUs (Intel Xeon).", "PBEsol Born charges by perturbation theory in VASP, after a rough warm-up in PBEsol (146 atoms): 3,575 s on 16 vCPUs (AMD EPYC).", "PBEsol forces in two fields along the normal in VASP, after a rough warm-up in PBEsol (146 atoms): 664 s on 16 vCPUs (AMD EPYC)."]}